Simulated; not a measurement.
{"formula": "FeAl(BO3)2", "space_group": "R-3", "property": "band gap", "method": {"name": "HSE06, without phonons or spin–orbit coupling", "program": "dft", "known_error": "In our tests on 44 magnetic insulators of 3d metals, HSE06 missed the measured gap, mostly an edge of absorption, by 0.7 eV on average, and was usually too wide."}, "notes": ["Whether the gap is direct is judged in the zone of the magnetic cell, which is twice as large as the crystal's primitive cell and folds its bands.", "Excitations within a partly filled d shell can absorb light far below this gap.", "The remaining notes are on the crystal's structure and ground state.", "r²SCAN+U can choose the wrong magnetic order, or give one to a crystal that really has none."], "structure": {"cell": {"a": 4.551, "c": 14.162}, "sites": [["Fe", "3a", 0, 0, 0], ["Al", "3b", 0, 0, 0.5], ["B", "6c", 0, 0, 0.2462], ["O", "18f", 0.0141, 0.3093, 0.2468]], "relaxed_in": "r²SCAN+U (U = 2.5 eV on Fe)", "starting_structure": "a calculated one from the Alexandria database"}, "values": {"band_gap_eV": 3.8, "gap_type": "indirect, but nearly direct", "least_direct_gap_eV": 3.82, "sizes_of_the_largest_moments_within_atomic_spheres_μB": {"Fe": 4.13}}, "ground_state": {"method": "r²SCAN+U", "program": "dft", "energy_above_hull_meV_per_atom": 5, "band_gap_eV": 2.71, "magnetic_order": "antiferromagnetic"}, "run_times": {"this_property": ["HSE06 single point with band energies (20 atoms, 48 k-points, bands at 5 k-points, spin-polarised): 33 s on 16 vCPUs (AMD EPYC)."]}}